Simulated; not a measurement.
{"formula": "ZnGaAl5", "space_group": "P4/mmm", "property": "optical response and colour of a metal", "method": {"name": "r²SCAN", "program": "dft", "known_error": "In our tests on 21 metals, its reflectance near 633 nm missed the measured one by 4 percentage points in the median, but by 19 to 28 in copper, TiN and AuAl₂, and in an earlier test by 38 in VN."}, "notes": ["The spectrum is that of independent particles, without local fields or spin–orbit coupling. The free electrons' damping isn't calculated, but taken as 0.1 eV. The transitions between bands are smeared by 0.1 eV, and their lifetimes, which would smooth peaks and dips, are left out.", "A reflectance is a flat surface's at normal incidence, and the colour is that of its mirror reflection in daylight. They and ε are means over polarisations. The film is free-standing and has that mean ε, and the sunlight is AM1.5G. The sphere is far smaller than the wavelength, and a value for a range is a mean over photon energy. The dip is the lowest clear local minimum from 390 to 750 nm, and its place is only rough.", "The lowest plasmon is taken as the first energy at which ε₁ rises through zero with an ε₂ under 2, or under 5 if that zero is sharp. The strongest peak of energy loss can lie far higher. Over 8 eV ε₁ often grazes zero, so the plasmon can be many eV wide, and another zero could have counted. Its energy hasn't been tested against measurement."], "values": {"unscreened_plasma_energy_of_free_electrons_eV": 9.75, "least_unscreened_plasma_energy_over_polarisations_eV": 8.92, "polarisation_of_plasmon_and_onset": "across c", "lowest_plasmon_eV": 14.68, "interband_onset_eV": null, "reflectance_percent": {"450 nm": 86, "550 nm": 84, "633 nm": 81, "650 nm": 81}, "permittivity_at_633_nm": {"ε1": -36, "ε2": 35}, "dip_in_reflectance": {"wavelength_nm": 740, "reflectance_percent": 80}, "interband_ε2": {"0.5 eV": 154, "0.75 eV": 95, "1 eV": 45, "1.25 eV": 34, "1.5 eV": 31, "2 eV": 33, "3 eV": 10, "5 eV": 1.8}, "plasmonic_quality_−ε1/ε2_at_633_nm": 1.0, "colour_CIELAB": {"L*": 93, "a*": 0, "b*": -2, "C*": 2}, "sunlight_absorbed_by_an_opaque_piece_percent": 14, "daylight_through_a_10_nm_film_percent": 8, "width_of_hyperbolic_range_eV": 0.0, "absorption_of_a_small_sphere_in_water_um2_per_um3": {"400 to 700 nm": 4.4, "700 to 1350 nm": 1.4}, "mean_interband_ε2_from_800_to_2500_nm": 65}, "structure": {"cell": {"a": 3.954, "c": 7.624}, "sites": [["Zn", "1a", 0, 0, 0], ["Ga", "1b", 0, 0, 0.5], ["Al", "1d", 0.5, 0.5, 0.5], ["Al", "4i", 0, 0.5, 0.2249]], "relaxed_in": "r²SCAN", "starting_structure": "a calculated one from the Alexandria database"}, "ground_state": {"method": "r²SCAN", "program": "dft", "energy_above_hull_meV_per_atom": 100, "magnetic_order": "none"}, "notes_on_the_results": {"notes": ["The free electrons' plasma energy is 9.75 eV (10.1 across c and 8.9 along c). The plasmon is given for light polarised across c, where the crystal conducts best. With the transitions between bands, the lowest plasmon lies at 14.68 eV, where that polarisation's ε₁ rises through zero and ε₂, with the free electrons' part, is 0.15.", "For light polarised across c, the ε₂ of the transitions between bands is already over 1 at 0.3 eV, the lowest energy that is looked at, so no onset is given. A clear window, in which it stays under 1 just above the plasmon, is looked for only where the plasmon lies under 5 eV.", "At 633 nm, depending on the polarisation, it reflects 80% across c and 83% along c, a contrast of 4 points by the unrounded values.", "The absorption of a small sphere of it in water has no strong, clear peak between 0.5 and 5 eV, but rises to 34 μm² per μm³ by 5 eV. The sphere's plasmon needs ε₁ near −3.5 and a small ε₂."]}, "run_times": {"this_property": ["r²SCAN single point with independent-particle optics (7 atoms, 486 k-points, 60 bands, k·p interpolation between the k-points): 55 s on 4 vCPUs (Intel Xeon)."]}}